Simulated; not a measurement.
{"formula": "Mg4PdGa", "space_group": "C2/c", "property": "plasma frequency and Fermi velocity", "method": {"name": "r²SCAN", "program": "The DFT code and BoltzTraP2 26.3.1", "known_error": "In our tests on 28 metals, its plasma frequencies missed the measured ones by 13% in the median and were mostly too high, most of all in the magnets Fe and FeSn, at 1.7 and 2.6 times the measured."}, "notes": ["BoltzTraP2 interpolated the bands from 1777 irreducible k-points. The sums over the Fermi surface are at 300 K, without spin–orbit coupling. The plasma frequency is Drude's, unscreened. All electrons are taken to have one mean free path λ, which isn't calculated. Correlations that make electrons heavier are left out."], "structure": {"cell": {"a": 8.15, "b": 12.104, "c": 5.476, "beta": 115.85}, "sites": [["Mg", "8f", 0.1165, 0.1779, 0.073], ["Mg", "8f", 0.2047, 0.4287, 0.3099], ["Pd", "4e", 0, 0.0049, 0.25], ["Ga", "4e", 0, 0.6291, 0.25]], "relaxed_in": "r²SCAN", "starting_structure": "a calculated one from the Alexandria database"}, "values": {"plasma_frequency_eV": 4.9, "rms_fermi_velocity_1e5_m_per_s": 7.35, "resistivity_times_mean_free_path_1e-16_ohm_m2": 16.1, "lowest_plasma_frequency_eV": 4.22, "highest_plasma_frequency_eV": 5.27, "resistivity_times_mean_free_path_along_best_axis_1e-16_ohm_m2": 14.4, "resistivity_times_mean_free_path_along_worst_axis_1e-16_ohm_m2": 21.0}, "ground_state": {"method": "r²SCAN", "program": "dft", "energy_above_hull_meV_per_atom": 63, "magnetic_order": "none"}, "notes_on_the_results": {"notes": ["The plasma frequency is 5.27 eV along b, 5.15 along a and 4.22 normal to the ab plane, with a root mean square of 4.90. On their own k-mesh, these sums have 0.35 states per eV and atom at the Fermi level.", "The resistivity times λ is 21.0 × 10⁻¹⁶ Ω m² at 2° from the normal to the ab plane and 14.4 across that direction, with a harmonic mean of 16.1.", "The remaining notes are on the crystal's structure and ground state.", "The crystal lies 63 meV per atom above another structure of this formula, one from Alexandria in space group I422."]}, "run_times": {"this_property": ["r²SCAN single point with band energies, 8 runs (12 atoms, 192 k-points): from 15 s (bands at 104 k-points) to 46 s (bands at 320 k-points) on 16 vCPUs, summing to 4.0 min.", "BoltzTraP2, band interpolation and Boltzmann transport, 4 runs (12 atoms): from 5 s (5 bands, 104 irreducible k-points) to 15 s (6 bands, 1,777 irreducible k-points) on 4 vCPUs (AMD EPYC), summing to 32 s.", "Together these used 66 vCPU-minutes."]}}